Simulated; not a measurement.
{"formula": "Ba3SrCu2", "space_group": "C2/m", "property": "electric field gradients and quadrupole couplings", "method": {"name": "r²SCAN+rVV10", "program": "dft", "known_error": "In our tests on 74 crystals, none a known magnet or with a U, 83 quadrupole couplings lay typically 10% from the measured ones, but small ones can be far off, and in four salts with nearly degenerate d orbitals Fe's Mössbauer splittings were mostly 1.6 to 3 times too large."}, "notes": ["The gradients are for atoms at rest. Vzz is the tensor's principal value of largest size. A coupling is the size of eQVzz/h, for the isotope's tabulated quadrupole moment Q (Stone, IAEA, INDC(NDS)-0833, 2021). A site's number counts its element's sites in the structure's order.", "The remaining notes are on the crystal's structure and ground state.", "r²SCAN+rVV10 can give a metal moments that are too large, or that the real one lacks, and can choose the wrong order."], "caution": "Some of these results are doubtful; see the notes after them.", "structure": {"cell": {"a": 19.877, "b": 4.422, "c": 14.473, "beta": 126.25}, "sites": [["Ba", "4i", 0.0873, 0, 0.451], ["Ba", "4i", 0.0901, 0, 0.9459], ["Ba", "4i", 0.3381, 0, 0.7383], ["Sr", "4i", 0.3368, 0, 0.2325], ["Cu", "4i", 0.2599, 0, 0.4724], ["Cu", "4i", 0.2599, 0, 0.9712]], "relaxed_in": "r²SCAN+rVV10", "starting_structure": "a calculated one from the Alexandria database"}, "values": {"sites": {"Ba1": {"Vzz_1e21_V_per_m2": -4.4, "asymmetry": 0.96, "isotope": "137Ba", "quadrupole_coupling_size_MHz": 25.1, "highest_NQR_line_MHz": 14.4}, "Ba2": {"Vzz_1e21_V_per_m2": -5.59, "asymmetry": 0.62, "isotope": "137Ba", "quadrupole_coupling_size_MHz": 31.9, "highest_NQR_line_MHz": 16.9}, "Ba3": {"Vzz_1e21_V_per_m2": 4.48, "asymmetry": 0.71, "isotope": "137Ba", "quadrupole_coupling_size_MHz": 25.6, "highest_NQR_line_MHz": 13.8}, "Sr": {"Vzz_1e21_V_per_m2": 3.76, "asymmetry": 0.17, "isotope": "87Sr", "quadrupole_coupling_size_MHz": 27.7, "highest_NQR_line_MHz": 4.61}, "Cu1": {"Vzz_1e21_V_per_m2": -4.71, "asymmetry": 0.95, "isotope": "63Cu", "quadrupole_coupling_size_MHz": 25.0, "highest_NQR_line_MHz": 14.3}, "Cu2": {"Vzz_1e21_V_per_m2": 4.65, "asymmetry": 0.84, "isotope": "63Cu", "quadrupole_coupling_size_MHz": 24.8, "highest_NQR_line_MHz": 13.8}}}, "ground_state": {"method": "r²SCAN+rVV10", "program": "dft", "energy_above_hull_meV_per_atom": 24, "magnetic_order": "ferromagnetic"}, "notes_on_the_results": {"notes": ["By Löwdin's projections, Cu1's d orbitals hold 9.78 electrons, and dxy + dx²−y² − (dxz + dyz)/2 − dz² is 0.00, with z along the axis of Vzz; Cu2's d orbitals hold 9.78 electrons, and dxy + dx²−y² − (dxz + dyz)/2 − dz² is 0.00, with z along the axis of Vzz. These counts move charge from anions to cations, so they compare only between sites with like neighbours, and to about 0.03 electron. A positive imbalance makes Vzz more positive, but uneven p orbitals, which aren't counted, often outweigh it.", "At Ba1, Ba2, Ba3 and Sr, a coarser mesh of k-points may change the gradient by up to a quarter, or by 0.04 × 10²¹ V/m² where it is small.", "The gradients are those of the magnetic state, whose order, uneven filling of the orbitals or slight distortion can give a site a gradient or an asymmetry that the structure's symmetry forbids. Where it makes a site's atoms differ, the largest is given. Vzz runs from ±4.50 to 4.71 at Cu1, from +4.49 to +4.65 at Cu2, from −4.40 to −4.20 at Ba1, from −5.59 to −5.41 at Ba2, from +4.05 to +4.48 at Ba3 and from +3.56 to +3.76 at Sr. An NQR line leaves out the hyperfine field of that order, which would split it.", "Where the asymmetry is near 1, Vzz's sign and axis say little.", "The remaining notes are on the crystal's structure and ground state.", "A distortion to a lower symmetry shifts atoms by up to 0.01 Å, which is averaged out in the structure that is given."]}, "run_times": {"this_property": ["r²SCAN+rVV10 single point with electric field gradients, with its SCF unconverged, 4 runs (24 atoms, spin-polarised): from 17 min (144 k-points) to 74 min (225 k-points) on 16 vCPUs (AMD EPYC), summing to 2.7 h.", "r²SCAN+rVV10 single point with electric field gradients, 2 runs (24 atoms, spin-polarised): 29 min (225 k-points) and 30 min (144 k-points) on 32 vCPUs (Intel Xeon).", "r²SCAN+rVV10 single point, with its SCF unconverged (24 atoms, 144 k-points, spin-polarised): 20 min on 16 vCPUs (AMD EPYC).", "r²SCAN+rVV10 single point (24 atoms, 144 k-points, spin-polarised): 29 min on 32 vCPUs (Intel Xeon).", "Together these used 95 vCPU-hours."]}}